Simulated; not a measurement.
{"formula": "Tl2ThI2Br4", "space_group": "C2/m", "property": "electric field gradients and quadrupole couplings", "method": {"name": "r²SCAN+rVV10", "program": "dft", "known_error": "In our tests on 74 crystals, 83 quadrupole couplings of various elements lay typically 10% from the measured ones, and within 25% four times in five, though small ones can be far off."}, "notes": ["The gradients are for atoms at rest. Vzz is the tensor's principal value of largest size. A coupling is the size of eQVzz/h, for the isotope's tabulated quadrupole moment Q (Stone, IAEA, INDC(NDS)-0833, 2021).", "Spin–orbit coupling is left out, which can move the gradients at and beside Tl, Th and I. In our tests it moved some heavy elements' by next to nothing, and Bi's in Bi₂Se₃ by over half.", "We haven't compared a gradient at Tl and Th with measurement, so the known error doesn't cover it.", "The remaining notes are on the crystal's structure and ground state.", "Without spin–orbit coupling, the gap in r²SCAN+rVV10 of a halide of Tl or Pb is typically about 10% too narrow.", "With spin–orbit coupling a gap in r²SCAN+rVV10 is usually too narrow, so it needn't be nearer the real one than the gap without."], "caution": "Some of these results are doubtful; see the notes after them.", "values": {"sites": {"Tl": {"Vzz_1e21_V_per_m2": -4.03, "asymmetry": 0.36}, "Th": {"Vzz_1e21_V_per_m2": 12.8, "asymmetry": 0.94, "isotope": "229Th", "quadrupole_coupling_size_MHz": 960, "highest_NQR_line_MHz": 257}, "I": {"Vzz_1e21_V_per_m2": 5.23, "asymmetry": 0.34, "isotope": "127I", "quadrupole_coupling_size_MHz": 87.0, "highest_NQR_line_MHz": 25.5}, "Br": {"Vzz_1e21_V_per_m2": 2.38, "asymmetry": 0.57, "Vzz_axis": "at 31° to its shortest bond (to Th)", "isotope": "79Br", "quadrupole_coupling_size_MHz": 17.8, "highest_NQR_line_MHz": 9.37}}}, "structure": {"cell": {"a": 14.115, "b": 7.611, "c": 7.758, "beta": 124.8}, "sites": [["Tl", "4i", 0.2422, 0, 0.7925], ["Th", "2a", 0, 0, 0], ["I", "4i", 0.2583, 0, 0.358], ["Br", "8j", 0.0483, 0.2564, 0.796]], "relaxed_in": "r²SCAN+rVV10", "starting_structure": "a calculated one from the Alexandria database"}, "ground_state": {"method": "r²SCAN+rVV10", "program": "dft", "energy_above_hull_meV_per_atom": 46, "magnetic_order": "none"}, "notes_on_the_results": {"notes": ["By Löwdin's projections, Br's p orbital along the axis of Vzz holds 1.74 electrons, and the two across it 1.79 each on average. These counts move charge from anions to cations, so they compare only between sites with like neighbours, and to about 0.03 electron. In our tests an imbalance of under 0.2 electron followed the gradient poorly.", "Where the asymmetry is near 1, Vzz's sign and axis say little."]}, "run_times": {"this_property": ["r²SCAN+rVV10 single point with electric field gradients (9 atoms, 120 k-points): 42 s on 4 vCPUs (Intel Xeon).", "r²SCAN+rVV10 single point (9 atoms, 120 k-points): 61 s on 4 vCPUs (Intel Xeon).", "Together these used 6.9 vCPU-minutes."]}}